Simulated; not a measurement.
{"material": "amorphous SiO₂/largely crystalline HfO₂ with an oxide layer of 75% Ta and 25% Mo", "family": "dipole layers between amorphous silica and largely crystalline hafnia", "design": {"dopant": "Mo", "codopant": "Ta", "share": 75}, "added_cations_1e14_per_cm2": {"Mo": 1.81, "Ta": 5.44}, "method": "Learned potentials made this structure. NEP89 quenched the two films, and PET-MAD relaxed them, and then, with every mass set to 25 u, melted the middle of the stack at 5000 K, held it at 3200 K for 4.5 ps, cooled it to 1400 K in 9 ps and then to 100 K, and relaxed it. r²SCAN at 500 eV (PAW, Γ point, dipole correction) then relaxed it for up to 12 steps, towards 0.12 eV/Å. Atoms tagged 0 stayed where the potentials put them, and those tagged 2 moved as one body. The undoped stacks' and crystalline oxides' values were calculated beforehand in the DFT code, with the same PAW files. A threshold shift is the vacuum step of a blank, which is the same stack with a layer of HfO₂, less this stack's.", "check_against_measurements": "This method missed its check: for six elements, differences between mean shifts were 0.32 V off, where 0.25 was allowed and predicting no change gives 0.44. That supports a large change's direction, and not its size. The other quantities are unchecked. No measured shift was compared for Mo.", "limits": "There is no silicon channel, gate metal or fixed charge, and the layer was put at the interface by hand. The potentials have no explicit long-range electrostatics. PET-MAD's energies favour large dipoles more than r²SCAN's do, so it probably exaggerates differences between layers. The slab's free faces can set its gap. The melt's height is fixed by an assumed volume for each oxide, which the added thickness mostly repeats.", "note": "This is one small glass. Its step scatters from glass to glass by 0.6 to 1.2 V, depending on the layer, so only the mean of many is a prediction. A state's shares are as the DFT code divides it among the atoms, and another division would give other shares.", "zero_of_the_shifts": "The blank only adds HfO₂ to HfO₂, which should shift nothing, yet its vacuum step lies 0.26 ± 0.05 V from that of the stack with no layer, for an unknown cause. So the zero of these shifts is unsure by about that much, and those from the blank were mostly more negative than the measured ones.", "threshold_shift_of_all_cells_V": {"mean": -0.332, "standard_error": 0.071, "cells": 123, "mean_from_the_stack_with_no_layer": -0.061}, "r2SCAN": {"vacuum_step_hafnia_less_silica_eV": -1.199, "slab_gap_eV": 2.5, "highest_filled_state_shares": {"O": 0.95, "Si": 0.0, "Hf": 0.05, "Ta": 0.0, "Mo": 0.0}, "lowest_empty_state_shares": {"O": 0.33, "Si": 0.0, "Hf": 0.0, "Ta": 0.06, "Mo": 0.61}, "threshold_shift_V": -0.39, "largest_force_left_eV_per_angstrom": 0.171, "dopants": {"Mo": {"effective_coordination_number": 4.0, "oxygen_bond_angstrom": 1.804, "share_of_its_oxygens_on_Si": 0.0, "share_of_its_oxygens_on_Hf": 0.4}, "Ta": {"effective_coordination_number": 4.98, "oxygen_bond_angstrom": 1.925, "share_of_its_oxygens_on_Si": 0.4, "share_of_its_oxygens_on_Hf": 0.47}}, "Si_O_Si_bridges": 42, "oxygens_on_one_Si": 12, "O_O_bonds": 0}, "structure_from_the_learned_potentials": {"cell_angstrom": [10.5, 10.5, 30.0], "elements": "O Si O O Si O O O O O O O Si Si O O Si Si O O Si O O O O O O Si Si O Si Si O Si Si Si O Si O O O Si Si O O O O O Si Si O O Si Si O O O O O O Si O O O O Si O O O O Si O O O O Hf O O Hf O O O O O O O Hf O O O O O O Hf O O O O Hf O O O Hf Hf O O Hf Hf O O O O O O O O Hf O Hf O Hf Hf O Hf O Hf O Hf O Hf Hf O Hf O O Hf O Hf Hf O O Hf O Hf O O O O Ta Ta O O Mo O Mo O O O O Ta O Ta Ta Ta O O O O O O O O O", "tags": "11101010001001110000010010011111101100010101111100010010000101001011001012222211221111222121212211221211112221111112122212222121211121212221121111111111111111111111111111111", "positions_angstrom": [[2.257, 5.613, 9.947], [0.974, 9.934, 13.778], [10.386, 1.668, 10.543], [10.174, 3.996, 5.266], [6.322, 1.76, 11.733], [6.128, 1.006, 5.744], [5.738, 1.776, 10.204], [4.032, 7.667, 8.367], [0.287, 7.834, 7.582], [8.171, 8.088, 7.931], [3.493, 0.744, 12.243], [9.475, 1.37, 5.657], [5.433, 10.312, 6.638], [3.081, 4.273, 9.59], [9.95, 8.608, 9.921], [8.983, 10.311, 11.632], [9.619, 8.668, 8.331], [2.504, 10.096, 6.899], [2.319, 4.42, 5.644], [2.261, 8.677, 6.097], [0.765, 8.012, 6.037], [7.03, 7.035, 10.047], [1.303, 0.606, 6.526], [10.314, 9.224, 5.426], [6.314, 7.077, 12.586], [5.412, 8.695, 6.32], [7.575, 3.194, 5.568], [1.993, 6.687, 11.13], [4.55, 10.098, 11.788], [4.224, 4.21, 10.769], [7.532, 6.868, 11.583], [8.88, 1.173, 10.822], [10.177, 4.17, 9.852], [4.936, 7.294, 7.063], [4.355, 3.904, 12.393], [0.607, 3.092, 10.614], [6.409, 2.52, 7.87], [6.594, 1.3, 8.931], [6.242, 6.45, 7.51], [2.063, 3.025, 9.93], [8.523, 5.543, 8.49], [9.758, 8.918, 11.51], [10.264, 0.127, 6.31], [8.102, 1.011, 9.412], [0.454, 3.676, 12.142], [2.491, 10.047, 14.429], [5.568, 2.855, 12.594], [6.014, 0.222, 12.175], [9.132, 2.937, 5.974], [0.816, 5.0, 5.898], [6.099, 10.469, 8.121], [2.296, 8.089, 10.392], [6.217, 2.586, 6.245], [9.75, 4.507, 8.363], [0.476, 6.404, 11.684], [9.269, 3.171, 7.578], [0.504, 5.069, 7.496], [4.152, 6.164, 6.186], [0.719, 6.55, 5.334], [4.433, 9.63, 10.234], [3.755, 4.588, 6.417], [2.896, 6.569, 12.445], [2.544, 9.824, 8.492], [3.454, 4.271, 7.981], [0.595, 9.059, 12.446], [7.463, 6.754, 8.503], [2.989, 3.223, 12.992], [7.908, 2.106, 11.726], [3.888, 0.28, 6.497], [4.923, 3.544, 5.918], [3.357, 8.765, 9.385], [9.679, 10.195, 7.773], [1.193, 3.988, 20.74], [2.61, 2.308, 22.714], [10.385, 2.299, 22.909], [4.015, 7.549, 23.204], [2.643, 0.551, 24.665], [7.894, 0.551, 24.666], [4.05, 8.899, 16.635], [8.952, 7.515, 21.068], [10.378, 5.796, 22.913], [7.888, 4.05, 24.68], [9.924, 7.661, 17.304], [8.97, 0.587, 21.091], [4.463, 7.736, 15.033], [3.727, 0.475, 21.04], [9.261, 4.046, 23.205], [2.638, 4.048, 24.675], [0.204, 0.544, 24.724], [8.91, 5.762, 19.132], [2.602, 5.794, 22.717], [6.466, 0.582, 20.832], [7.852, 5.794, 22.719], [7.577, 5.714, 20.623], [7.861, 2.31, 22.719], [10.385, 9.294, 22.906], [0.878, 9.244, 18.885], [8.981, 4.037, 21.037], [1.352, 2.299, 24.297], [7.891, 7.547, 24.67], [3.768, 7.602, 20.99], [5.45, 7.554, 24.734], [4.951, 4.001, 19.293], [2.353, 2.303, 20.585], [3.59, 9.276, 18.926], [3.713, 5.811, 19.169], [4.014, 4.05, 23.204], [6.603, 2.302, 24.301], [5.131, 9.299, 22.913], [3.729, 4.019, 21.024], [8.906, 9.356, 19.211], [1.918, 2.195, 15.662], [4.357, 1.715, 14.952], [6.434, 3.946, 20.739], [6.449, 7.457, 20.88], [0.2, 7.547, 24.729], [7.595, 2.276, 20.54], [5.454, 0.55, 24.727], [9.266, 7.545, 23.202], [5.447, 4.05, 24.733], [10.159, 7.473, 19.403], [4.02, 0.552, 23.201], [2.639, 7.547, 24.672], [6.598, 5.799, 24.305], [5.136, 2.303, 22.912], [10.139, 0.512, 19.414], [5.128, 5.802, 22.918], [2.342, 9.281, 20.522], [2.609, 9.298, 22.716], [2.306, 5.8, 20.589], [10.218, 4.151, 19.312], [0.904, 5.842, 19.105], [1.351, 9.294, 24.297], [2.158, 8.399, 16.663], [7.861, 9.297, 22.717], [4.987, 0.5, 19.395], [0.197, 4.046, 24.731], [9.271, 0.546, 23.199], [6.601, 9.299, 24.299], [6.035, 9.196, 19.269], [1.213, 7.601, 20.824], [1.347, 5.794, 24.301], [4.859, 0.313, 17.185], [7.535, 9.273, 20.655], [4.286, 8.779, 12.615], [3.694, 2.239, 19.14], [10.436, 0.449, 17.242], [9.036, 2.285, 19.09], [4.556, 7.051, 13.327], [2.71, 1.526, 13.818], [5.061, 7.57, 17.535], [1.205, 0.558, 20.693], [9.194, 4.298, 15.438], [6.139, 5.781, 19.118], [5.278, 2.07, 16.477], [0.025, 9.386, 14.979], [0.883, 1.04, 13.396], [10.304, 5.596, 14.488], [4.742, 5.12, 13.359], [0.45, 9.052, 16.815], [8.286, 5.429, 11.722], [9.909, 5.144, 12.658], [0.513, 2.274, 16.808], [5.063, 7.396, 19.426], [6.17, 2.185, 18.86], [8.71, 7.853, 12.11], [4.812, 3.656, 17.136], [6.865, 2.145, 15.964], [9.527, 2.436, 15.624], [7.869, 4.923, 16.245], [8.624, 3.957, 13.773], [1.012, 2.342, 18.735], [10.468, 4.136, 17.105]]}, "structure_after_r2SCAN": {"cell_angstrom": [10.5, 10.5, 30.0], "elements": "O Si O O Si O O O O O O O Si Si O O Si Si O O Si O O O O O O Si Si O Si Si O Si Si Si O Si O O O Si Si O O O O O Si Si O O Si Si O O O O O O Si O O O O Si O O O O Si O O O O Hf O O Hf O O O O O O O Hf O O O O O O Hf O O O O Hf O O O Hf Hf O O Hf Hf O O O O O O O O Hf O Hf O Hf Hf O Hf O Hf O Hf O Hf Hf O Hf O O Hf O Hf Hf O O Hf O Hf O O O O Ta Ta O O Mo O Mo O O O O Ta O Ta Ta Ta O O O O O O O O O", "tags": "11101010001001110000010010011111101100010101111100010010000101001011001012222211221111222121212211221211112221111112122212222121211121212221121111111111111111111111111111111", "positions_angstrom": [[2.251, 5.531, 9.925], [0.838, 9.562, 13.799], [10.376, 1.568, 10.504], [10.174, 3.996, 5.266], [6.316, 1.671, 11.722], [6.128, 1.006, 5.744], [5.729, 1.755, 10.202], [4.032, 7.667, 8.367], [0.287, 7.834, 7.582], [8.171, 8.088, 7.931], [3.411, 0.334, 12.358], [9.475, 1.37, 5.657], [5.433, 10.312, 6.638], [3.056, 4.185, 9.575], [9.911, 8.516, 9.911], [8.988, 10.216, 11.627], [9.619, 8.668, 8.331], [2.504, 10.096, 6.899], [2.319, 4.42, 5.644], [2.261, 8.677, 6.097], [0.765, 8.012, 6.037], [6.987, 6.97, 10.046], [1.303, 0.606, 6.526], [10.314, 9.224, 5.426], [6.332, 6.568, 12.611], [5.412, 8.695, 6.32], [7.575, 3.194, 5.568], [1.964, 6.624, 11.08], [4.61, 9.892, 11.806], [4.111, 4.038, 10.835], [7.516, 6.678, 11.556], [8.875, 1.075, 10.812], [10.182, 4.1, 9.838], [4.936, 7.294, 7.063], [4.236, 3.655, 12.44], [0.617, 2.979, 10.535], [6.409, 2.52, 7.87], [6.594, 1.3, 8.931], [6.242, 6.45, 7.51], [2.041, 2.914, 9.794], [8.523, 5.543, 8.49], [9.689, 8.785, 11.494], [10.264, 0.127, 6.31], [8.092, 0.96, 9.403], [0.577, 3.541, 12.072], [2.305, 9.568, 14.58], [5.534, 2.714, 12.624], [6.018, 0.136, 12.138], [9.132, 2.937, 5.974], [0.816, 5.0, 5.898], [6.099, 10.469, 8.121], [2.246, 8.026, 10.334], [6.217, 2.586, 6.245], [9.75, 4.507, 8.363], [0.476, 6.286, 11.664], [9.269, 3.171, 7.578], [0.504, 5.069, 7.496], [4.152, 6.164, 6.186], [0.719, 6.55, 5.334], [4.418, 9.553, 10.237], [3.755, 4.588, 6.417], [2.909, 6.524, 12.365], [2.544, 9.824, 8.492], [3.454, 4.271, 7.981], [0.558, 8.809, 12.378], [7.463, 6.754, 8.503], [2.93, 2.853, 13.039], [7.898, 2.003, 11.709], [3.888, 0.28, 6.497], [4.923, 3.544, 5.918], [3.326, 8.736, 9.374], [9.679, 10.195, 7.773], [0.524, 3.346, 20.592], [1.914, 1.632, 22.509], [9.688, 1.624, 22.704], [3.318, 6.874, 22.999], [1.946, -0.124, 24.46], [7.198, -0.124, 24.46], [3.396, 8.512, 16.424], [8.295, 6.845, 20.838], [9.682, 5.121, 22.708], [7.192, 3.375, 24.474], [9.316, 7.022, 17.035], [8.302, -0.082, 20.873], [4.327, 7.48, 14.978], [3.032, -0.161, 20.864], [8.565, 3.371, 22.999], [1.942, 3.373, 24.469], [-0.492, -0.131, 24.518], [8.272, 5.08, 18.912], [1.906, 5.118, 22.512], [5.798, -0.076, 20.644], [7.156, 5.119, 22.514], [6.943, 5.046, 20.411], [7.165, 1.635, 22.513], [9.689, 8.619, 22.7], [0.194, 8.584, 18.662], [8.315, 3.363, 20.839], [0.656, 1.624, 24.091], [7.195, 6.872, 24.464], [3.091, 6.976, 20.702], [4.754, 6.879, 24.529], [4.301, 3.349, 19.122], [1.698, 1.654, 20.384], [2.783, 8.992, 18.631], [3.077, 5.076, 18.995], [3.318, 3.375, 22.998], [5.907, 1.627, 24.096], [4.435, 8.623, 22.707], [3.05, 3.352, 20.847], [8.213, 8.71, 18.976], [1.736, 1.678, 15.738], [4.259, 1.192, 14.93], [5.776, 3.27, 20.532], [5.803, 6.757, 20.694], [-0.496, 6.872, 24.524], [6.956, 1.596, 20.355], [4.758, -0.125, 24.521], [8.57, 6.87, 22.996], [4.751, 3.375, 24.528], [9.498, 6.805, 19.161], [3.324, -0.123, 22.995], [1.943, 6.872, 24.466], [5.902, 5.124, 24.099], [4.439, 1.628, 22.706], [9.467, -0.136, 19.183], [4.432, 5.127, 22.713], [1.665, 8.673, 20.288], [1.913, 8.622, 22.511], [1.633, 5.152, 20.394], [9.59, 3.473, 19.144], [0.261, 5.177, 18.91], [0.655, 8.619, 24.091], [1.563, 7.744, 16.443], [7.165, 8.622, 22.512], [4.303, -0.158, 19.213], [-0.499, 3.371, 24.525], [8.575, -0.129, 22.994], [5.905, 8.624, 24.093], [5.284, 8.504, 19.148], [0.544, 6.965, 20.586], [0.651, 5.119, 24.095], [4.445, -0.265, 17.048], [6.85, 8.599, 20.446], [4.601, 8.514, 12.559], [3.084, 1.623, 18.952], [9.938, -0.118, 17.032], [8.386, 1.632, 18.889], [4.553, 6.784, 13.309], [2.632, 1.183, 13.87], [4.166, 7.023, 17.422], [0.509, -0.092, 20.482], [9.036, 3.901, 15.226], [5.536, 5.104, 18.87], [5.114, 1.503, 16.536], [-0.306, 8.988, 14.795], [0.825, 0.666, 13.442], [10.181, 5.287, 14.46], [4.482, 4.86, 13.457], [-0.117, 8.423, 16.626], [8.376, 5.302, 11.577], [9.936, 4.951, 12.577], [0.128, 1.661, 16.602], [4.424, 6.644, 19.211], [5.577, 1.484, 18.634], [8.596, 7.762, 12.09], [4.503, 3.111, 16.999], [6.726, 1.561, 16.091], [9.384, 1.987, 15.224], [7.583, 4.435, 15.847], [8.673, 3.636, 13.485], [0.391, 1.733, 18.599], [10.016, 3.526, 16.962]]}, "run_times": ["melt and quench of 2 cells with the learned potential PET-MAD, 64 runs (173 atoms): 2,261 to 5,002 s each on 4 vCPUs (AMD EPYC, Intel Xeon).", "r²SCAN relaxation, 128 runs (173 atoms): 143 to 1,154 s each on 16 vCPUs (AMD EPYC, Intel Xeon).", "HSE06 single point, 4 runs (173 atoms): 465 to 1,065 s each on 16 vCPUs (AMD EPYC, Intel Xeon)."]}